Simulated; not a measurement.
{"formula": "Li2Au2GaGe", "space_group": "P-6m2", "property": "relaxed structure and formation energy", "method": {"name": "r²SCAN", "program": "our DFT code", "known_error": "On alloys and other crystals with few anions or none in our tests, it missed measured formation enthalpies by 0.05 eV per atom and volumes by 1.5% on average. Its competing phases and elements may have used any of our builds. Put on one zero, their energies agreed within 0.13 meV per atom in nine of ten, but about one magnetic run in fifty ended in another state."}, "notes": ["A learned potential took the relaxation's first steps, and DFT finished it. No distortion of lower symmetry was looked for, except any that an order of spins or orbitals brings, so the crystal may be unstable against one.", "The values with spin–orbit coupling rest on a further run, with no atom moved. All the others leave it out. In our tests on six compounds, our DFT code and VASP differed by 0.01 eV per atom on average in the coupling's effect on the formation energy.", "The hull is built from a list of measured and predicted phases of these elements, in the same method. Most of those were relaxed by a learned potential and then loosely by DFT, which in a few left the potential's cell as it was.", "In our tests the cohesive energies of 22 transition metals missed by 0.4 eV per atom on average, and a compound carries its elements' errors in proportion.", "The states at the Fermi level are averaged over about 0.1 eV.", "A label such as Au1 counts that element's sites, in the structure's order.", "The formation energy is relative to bcc Li, fcc Au, α-Ga and diamond Ge.", "Our list of phases has no other structure of this formula, so none was compared."], "values": {"formation_energy_eV_per_atom": -0.431, "energy_above_hull_meV_per_atom": 6, "cohesive_energy_eV_per_atom": 3.22, "band_gap_eV": 0.0, "states_at_fermi_level_per_eV_per_atom": 0.24, "unenhanced_sommerfeld_coefficient_mJ_per_K2_per_mol_of_atoms": 0.58, "density_g_per_cm3": 9.33, "volume_Å3_per_atom": 16.32, "magnetic_order": "none", "formation_energy_with_spin_orbit_eV_per_atom": -0.442, "band_gap_with_spin_orbit_eV": 0.0, "states_at_fermi_level_with_spin_orbit_per_eV_per_atom": 0.25, "dimensions_of_bonding": 3, "is_polar": false, "nearest_neighbours_Å": {"Au–Ga": 2.57, "Au–Ge": 2.57, "Li–Li": 2.81}, "neighbours": {"Li": "2 Li at 2.81 and 2.91 Å, 6 Au (3 at 2.93 and 3 at 2.95 Å), 3 Ge at 2.93 Å and 3 Ga at 2.95 Å", "Au1": "3 Ge at 2.57 Å, 2 Ga at 2.86 Å and 6 Li at 2.93 Å", "Au2": "3 Ga at 2.57 Å, 2 Ge at 2.86 Å and 6 Li at 2.95 Å", "Ga": "5 Au (3 at 2.57 and 2 at 2.86 Å) and 6 Li at 2.95 Å", "Ge": "5 Au (3 at 2.57 and 2 at 2.86 Å) and 6 Li at 2.93 Å"}, "shortest_distances_of_other_pairs_Å": {"Au–Au": 3.84, "Ga–Ge": 3.84}, "lowest_mixture_of_other_formulas": [{"formula": "LiAuGa", "space_group": "P6_3/mmc", "share_of_atoms": 0.5, "formation_energy_eV_per_atom": -0.495, "structure_is_from": "Alexandria"}, {"formula": "LiAuGe", "space_group": "Imm2", "share_of_atoms": 0.5, "formation_energy_eV_per_atom": -0.378, "structure_is_by_analogy": true}], "energy_above_that_mixture_meV_per_atom": 6}, "structure": {"cell": {"a": 4.446, "c": 5.72}, "sites": [["Li", "2g", 0, 0, 0.246], ["Au", "1c", "1/3", "2/3", 0], ["Au", "1f", "2/3", "1/3", 0.5], ["Ga", "1d", "1/3", "2/3", 0.5], ["Ge", "1e", "2/3", "1/3", 0]], "relaxed_in": "r²SCAN", "before_relaxation": {"source": "a calculated one from the Open Quantum Materials Database", "space_group": "P-6m2", "cell": {"a": 4.478, "c": 5.74}, "sites": [["Li", "2g", 0, 0, 0.2486], ["Au", "1c", "1/3", "2/3", 0], ["Au", "1f", "2/3", "1/3", 0.5], ["Ga", "1d", "1/3", "2/3", 0.5], ["Ge", "1e", "2/3", "1/3", 0]]}}, "notes_on_the_results": {"notes": ["No lower state came from starting with parallel spins."]}, "run_times": {"relaxation_and_ground_state": ["The learned potential PET-MAD, first guess at the structure, which DFT may not use (6 atoms): 13 s on 4 vCPUs (Intel Xeon).", "Our DFT code, r²SCAN single point, 5 runs (6 atoms): from 8 s (384 k-points, light settings) to 17 s (1,089 k-points) on 4 vCPUs (Intel Xeon), summing to 63 s.", "Our DFT code, r²SCAN relaxation (6 atoms, 567 k-points, 4 steps): 14 s on 4 vCPUs (Intel Xeon).", "Our DFT code, r²SCAN relaxation (6 atoms, 1,089 k-points, 5 steps): 10 s on 16 vCPUs (Intel Xeon).", "Our DFT code, r²SCAN single point with band energies (6 atoms, 567 k-points, bands at 201 k-points): 16 s on 4 vCPUs (Intel Xeon).", "Our DFT code, r²SCAN single point with density of states (6 atoms, 245 k-points, 1,960-point k-mesh for the density of states): 14 s on 4 vCPUs (Intel Xeon).", "Our DFT code, r²SCAN+SOC single point with density of states (6 atoms, 245 k-points, 1,960-point k-mesh for the density of states): 13 s on 16 vCPUs (Intel Xeon).", "Together these used 14 vCPU-minutes."]}}